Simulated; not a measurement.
{"formula": "Lu3Ga5", "space_group": "Pnma", "property": "orbital make-up of the electronic states", "method": {"name": "r²SCAN, with Löwdin's projections of the states", "program": "our DFT code", "known_error": "In our tests on 61 crystals, our DFT code and VASP agreed within 0.05 eV on a centre and 1 point on a share nine times in ten, but another choice of orbitals often changes a share by 10 to 60% of itself, and typically moves a centre by 0.1 eV, or by 0.3 for an early metal's d and 0.7 for a metal's p."}, "notes": ["Our DFT code projects the states on free atoms' orbitals, made orthogonal by Löwdin's method, and our own script averages over energy, so counts and shares are approximate.", "A shell's centre is the mean energy of the middle 80% of its filled states, over all its element's atoms, and its marks are the means around their 10% and 90% points. Its count includes its share of the bonds, so a formally empty shell has one too.", "Energies are from the Fermi level, and states are counted down to −12 eV, or −17 for Lu 5d, Ga 4s and Ga 4p. A shell may have gaps between its marks, so its centre is a mean and needn't be a level. Weight in a distant band can pull a mark far out, and the centre too.", "Densities of states are of both spins, and are converged to about 5%, except beside narrow peaks and in dips. Those at the Fermi level are averaged over about 0.1 eV, so beside a steep edge they take in its tail.", "The rest of the states lies in shells that aren't named, such as most elements' outer s, or in no orbital, as between the atoms. Most metals' empty p shells aren't projected on, so their neighbours' counts and shares take in part of that weight.", "The d shell of Lu is wide enough to take in part of the neighbours' states, so its weight in the filled states and at the Fermi level can be too high.", "r²SCAN puts Lu's filled 4f levels too high, so their centre is too shallow.", "These states are calculated without spin–orbit coupling, which would split Lu 4f."], "structure": {"cell": {"a": 11.146, "b": 9.435, "c": 5.963}, "sites": [["Lu", "4c", 0.075, 0.25, 0.1515], ["Lu", "8d", 0.148, 0.511, 0.6091], ["Ga", "4c", 0.0061, 0.25, 0.6242], ["Ga", "4c", 0.251, 0.25, 0.8235], ["Ga", "4c", 0.2995, 0.25, 0.3959], ["Ga", "8d", 0.0906, 0.5527, 0.1262]], "relaxed_in": "r²SCAN", "starting_structure": "a calculated one from the Materials Project"}, "values": {"filled_shells": {"Lu 5d": {"electrons_per_atom": 2.2, "centre_eV": -2.34, "lower_mark_eV": -6.8, "upper_mark_eV": -0.4}, "Lu 4f": {"electrons_per_atom": 14.0, "centre_eV": -4.87, "lower_mark_eV": -5.0, "upper_mark_eV": -4.7}, "Ga 4s": {"electrons_per_atom": 1.0, "centre_eV": -6.41, "lower_mark_eV": -9.8, "upper_mark_eV": -2.6}, "Ga 4p": {"electrons_per_atom": 2.1, "centre_eV": -2.99, "lower_mark_eV": -7.7, "upper_mark_eV": -0.7}}, "states_at_the_fermi_level_per_eV_per_atom": 0.45, "mean_states_per_eV_per_atom_in_ranges_from_the_fermi_level": {"−1.5 to 0 eV": 0.56, "−0.3 to 0 eV": 0.46, "0 to 0.3 eV": 0.36, "0 to 1.5 eV": 0.35}, "shares_at_the_fermi_level_percent": {"Lu 5d": 51, "Ga 4p": 41, "Ga 4s": 4, "the rest": 3}, "states_at_the_fermi_level_per_eV_per_atom_of_its_element": {"Lu 5d": 0.61, "Lu 4f": 0.004, "Ga 4s": 0.03, "Ga 4p": 0.3}}, "ground_state": {"method": "r²SCAN", "program": "our DFT code", "energy_above_hull_meV_per_atom": 0, "magnetic_order": "none"}, "notes_on_the_results": {"notes": ["Within 1.5 eV of the Fermi level the density of states, per eV and atom and averaged over about 0.1 eV, is highest (0.72) at −1.25 eV. It stays above half of that from −2.63 to +0.13 eV, which reaches beyond those 1.5 eV. Within 1.5 eV of the Fermi level it is lowest (0.29) at +1.45 eV.", "The remaining notes are on the crystal's structure and ground state.", "An estimate puts this formula's other structure higher. It rests on a stored DFT result in VASP's r²SCAN, shifted by a fit to the scale of our DFT code's r²SCAN. Only the shift depends on a structure that a learned potential relaxed."]}, "run_times": {"this_property": ["Our DFT code, r²SCAN single point with density of states (32 atoms, 96 k-points, 462-point k-mesh for the density of states): 7.2 min on 16 vCPUs (Intel Xeon)."]}}